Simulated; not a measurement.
{"material": "amorphous SiO₂/largely crystalline HfO₂ with an oxide layer of 50% Cs and 50% Te", "family": "dipole layers between amorphous silica and largely crystalline hafnia", "design": {"dopant": "Te", "codopant": "Cs", "share": 50}, "added_cations_1e14_per_cm2": {"Cs": 3.63, "Te": 3.63}, "method": "Learned potentials made this structure. NEP89 quenched the two films, and PET-MAD relaxed them, and then, with every mass set to 25 u, melted the middle of the stack at 5000 K, held it at 3200 K for 4.5 ps, cooled it to 1400 K in 9 ps and then to 100 K, and relaxed it. r²SCAN at 500 eV (PAW, Γ point, dipole correction) then relaxed it for up to 12 steps, towards 0.12 eV/Å. Atoms tagged 0 stayed where the potentials put them, and those tagged 2 moved as one body. The undoped stacks' and crystalline oxides' values were calculated beforehand in the DFT code, with the same PAW files. A threshold shift is the vacuum step of a blank, which is the same stack with a layer of HfO₂, less this stack's.", "check_against_measurements": "This method missed its check: for six elements, differences between mean shifts were 0.32 V off, where 0.25 was allowed and predicting no change gives 0.44. That supports a large change's direction, and not its size. The other quantities are unchecked. No measured shift was compared for Cs. No measured shift was compared for Te.", "limits": "There is no silicon channel, gate metal or fixed charge, and the layer was put at the interface by hand. The potentials have no explicit long-range electrostatics. PET-MAD's energies favour large dipoles more than r²SCAN's do, so it probably exaggerates differences between layers. The slab's free faces can set its gap. The melt's height is fixed by an assumed volume for each oxide, which the added thickness mostly repeats.", "note": "This is one small glass. Its step scatters from glass to glass by 0.6 to 1.2 V, depending on the layer, so only the mean of many is a prediction. A state's shares are as the DFT code divides it among the atoms, and another division would give other shares.", "zero_of_the_shifts": "The blank only adds HfO₂ to HfO₂, which should shift nothing, yet its vacuum step lies 0.26 ± 0.05 V from that of the stack with no layer, for an unknown cause. So the zero of these shifts is unsure by about that much, and those from the blank were mostly more negative than the measured ones.", "threshold_shift_of_all_cells_V": {"mean": -1.445, "standard_error": 0.093, "cells": 127, "mean_from_the_stack_with_no_layer": -1.183}, "r2SCAN": {"vacuum_step_hafnia_less_silica_eV": -0.084, "slab_gap_eV": 3.705, "highest_filled_state_shares": {"O": 0.95, "Si": 0.0, "Hf": 0.04, "Cs": 0.0, "Te": 0.0}, "lowest_empty_state_shares": {"O": 0.47, "Si": 0.01, "Hf": 0.04, "Cs": 0.02, "Te": 0.47}, "threshold_shift_V": -1.207, "largest_force_left_eV_per_angstrom": 0.111, "dopants": {"Cs": {"effective_coordination_number": 5.86, "oxygen_bond_angstrom": 3.1, "share_of_its_oxygens_on_Si": 0.11, "share_of_its_oxygens_on_Hf": 0.79}, "Te": {"effective_coordination_number": 3.05, "oxygen_bond_angstrom": 1.894, "share_of_its_oxygens_on_Si": 0.0, "share_of_its_oxygens_on_Hf": 0.75}}, "Si_O_Si_bridges": 47, "oxygens_on_one_Si": 2, "O_O_bonds": 0}, "structure_from_the_learned_potentials": {"cell_angstrom": [10.5, 10.5, 30.0], "elements": "O Si O Si O O O Si Si Si Si O O O O O O O Si O O O O O O O O Si Si O O O Si Si Si Si O O O O O Si O Si Si O O Si O O O Si Si Si O O Si O O O O O O O O O O Si Si O O Si O O O Hf Hf O O O O Hf Hf O O Hf O O O Hf Hf O Hf O O O O O O Hf Hf Hf O Hf Hf O O O O O O O O O Hf Hf Hf O O O O Hf Hf O O O Hf O O Hf O Hf Hf O Hf O O O O Hf O O O O O Cs O O Te Te Te O Cs O O Cs O O O O Cs Te", "tags": "000111001000100001110011001000101100001100001110000111111100111110111110122111221122221221111121112222111211111111122221222222111121212122122222111111111111111111", "positions_angstrom": [[5.39, 8.342, 5.661], [2.246, 3.444, 5.745], [2.34, 6.485, 7.729], [2.345, 8.802, 11.472], [8.997, 5.225, 10.485], [6.38, 9.32, 12.35], [1.194, 2.421, 5.028], [0.856, 8.887, 6.244], [7.625, 4.593, 9.9], [4.861, 2.137, 6.36], [2.404, 6.354, 6.1], [0.125, 1.775, 7.353], [9.484, 9.792, 10.46], [1.341, 10.381, 5.806], [5.27, 7.155, 7.977], [6.27, 3.005, 6.372], [5.158, 4.375, 8.22], [2.932, 3.985, 9.495], [1.614, 1.408, 11.064], [5.576, 6.826, 12.484], [3.773, 2.955, 5.453], [7.704, 4.504, 8.256], [8.256, 0.698, 12.385], [3.742, 5.176, 11.631], [3.962, 6.274, 5.732], [1.108, 8.76, 7.841], [2.377, 8.063, 10.015], [6.443, 4.4, 7.225], [5.823, 9.786, 6.275], [7.312, 9.922, 5.686], [7.096, 0.131, 10.109], [1.628, 7.661, 5.505], [5.356, 5.395, 11.756], [6.055, 2.823, 11.44], [0.986, 2.712, 8.333], [5.941, 8.342, 8.833], [6.418, 5.698, 6.232], [5.719, 9.681, 7.904], [2.204, 10.42, 11.267], [1.379, 8.038, 12.475], [4.353, 1.982, 7.911], [0.433, 1.247, 5.849], [5.031, 0.62, 5.802], [8.786, 10.09, 6.239], [9.674, 0.059, 11.939], [5.202, 8.297, 10.233], [3.792, 8.737, 12.235], [1.553, 7.498, 8.743], [9.752, 8.802, 5.976], [9.444, 0.815, 5.387], [1.853, 4.984, 5.41], [2.575, 4.19, 11.066], [0.029, 5.192, 9.952], [5.261, 8.282, 11.824], [0.143, 1.345, 11.734], [2.397, 2.7, 11.737], [6.884, 0.231, 11.721], [4.9, 2.774, 10.332], [0.121, 3.906, 8.98], [8.699, 10.322, 7.854], [7.567, 8.307, 9.102], [6.322, 5.464, 10.426], [5.855, 4.04, 12.525], [0.289, 6.626, 9.269], [1.542, 1.707, 9.477], [2.088, 3.343, 7.344], [1.135, 4.956, 11.139], [8.287, 9.774, 9.332], [4.272, 3.248, 8.932], [7.435, 3.131, 10.623], [5.882, 1.406, 12.17], [5.295, 6.881, 6.375], [3.772, 0.886, 20.705], [7.846, 0.517, 24.968], [7.518, 9.267, 23.155], [5.413, 5.713, 20.785], [0.167, 8.005, 14.116], [1.0, 7.382, 21.339], [10.286, 0.522, 24.917], [4.989, 9.273, 22.959], [0.831, 5.972, 14.499], [2.035, 5.887, 20.413], [1.155, 4.017, 23.444], [2.595, 4.015, 24.97], [5.036, 7.521, 24.917], [8.991, 5.767, 24.544], [9.1, 0.861, 20.529], [7.846, 4.017, 24.972], [2.268, 2.267, 23.156], [0.212, 2.361, 20.783], [7.332, 7.678, 19.433], [5.862, 0.748, 16.746], [7.56, 2.188, 20.829], [6.346, 0.556, 21.34], [2.596, 0.516, 24.97], [8.25, 6.928, 17.672], [9.219, 4.262, 15.43], [1.048, 0.498, 21.302], [7.518, 2.268, 23.157], [3.74, 5.766, 24.545], [3.741, 9.265, 24.544], [6.405, 4.018, 23.445], [8.917, 7.784, 20.82], [9.403, 5.746, 20.942], [10.1, 9.489, 20.66], [2.268, 9.267, 23.155], [3.827, 4.397, 20.269], [3.32, 9.186, 19.747], [10.008, 9.638, 13.187], [1.175, 4.093, 21.337], [9.001, 6.775, 13.762], [6.19, 3.794, 21.363], [3.764, 2.097, 18.362], [0.117, 5.664, 19.476], [4.64, 2.577, 20.108], [1.154, 0.517, 23.444], [8.992, 2.267, 24.545], [10.286, 4.022, 24.914], [10.24, 2.274, 22.96], [7.526, 5.749, 20.2], [7.846, 7.517, 24.969], [1.156, 7.517, 23.442], [8.991, 9.267, 24.544], [2.595, 7.515, 24.968], [10.24, 9.276, 22.958], [10.239, 5.776, 22.958], [4.957, 9.562, 20.867], [1.003, 2.016, 19.043], [8.829, 9.134, 18.714], [3.967, 7.656, 18.603], [2.268, 5.765, 23.155], [2.313, 0.421, 19.233], [6.405, 7.517, 23.444], [2.945, 10.377, 17.363], [6.405, 0.516, 23.443], [4.27, 7.82, 16.594], [7.518, 5.766, 23.158], [10.287, 7.522, 24.914], [5.574, 6.451, 18.842], [3.741, 2.266, 24.546], [4.99, 2.272, 22.961], [5.036, 4.021, 24.917], [5.036, 0.518, 24.916], [4.989, 5.775, 22.96], [3.776, 6.946, 20.705], [8.842, 1.138, 17.141], [5.846, 9.047, 19.153], [1.691, 8.54, 15.409], [4.095, 1.12, 16.482], [3.487, 8.351, 14.957], [9.8, 5.027, 13.86], [6.464, 2.383, 19.241], [6.938, 8.717, 15.305], [9.682, 8.655, 15.948], [6.177, 7.686, 21.329], [1.452, 4.209, 17.007], [4.05, 10.148, 14.906], [2.455, 6.43, 18.518], [0.771, 9.574, 19.094], [9.041, 3.579, 20.776], [6.689, 4.487, 16.938], [9.921, 7.889, 17.664]]}, "structure_after_r2SCAN": {"cell_angstrom": [10.5, 10.5, 30.0], "elements": "O Si O Si O O O Si Si Si Si O O O O O O O Si O O O O O O O O Si Si O O O Si Si Si Si O O O O O Si O Si Si O O Si O O O Si Si Si O O Si O O O O O O O O O O Si Si O O Si O O O Hf Hf O O O O Hf Hf O O Hf O O O Hf Hf O Hf O O O O O O Hf Hf Hf O Hf Hf O O O O O O O O O Hf Hf Hf O O O O Hf Hf O O O Hf O O Hf O Hf Hf O Hf O O O O Hf O O O O O Cs O O Te Te Te O Cs O O Cs O O O O Cs Te", "tags": "000111001000100001110011001000101100001100001110000111111100111110111110122111221122221221111121112222111211111111122221222222111121212122122222111111111111111111", "positions_angstrom": [[5.39, 8.342, 5.661], [2.246, 3.444, 5.745], [2.34, 6.485, 7.729], [2.417, 8.792, 11.436], [9.01, 5.229, 10.479], [6.445, 9.282, 12.351], [1.194, 2.421, 5.028], [0.856, 8.887, 6.244], [7.647, 4.582, 9.898], [4.861, 2.137, 6.36], [2.404, 6.354, 6.1], [0.125, 1.775, 7.353], [9.51, 9.727, 10.47], [1.341, 10.381, 5.806], [5.27, 7.155, 7.977], [6.27, 3.005, 6.372], [5.158, 4.375, 8.22], [2.955, 3.963, 9.5], [1.654, 1.374, 11.058], [5.632, 6.796, 12.465], [3.773, 2.955, 5.453], [7.704, 4.504, 8.256], [8.325, 0.637, 12.397], [3.772, 5.145, 11.637], [3.962, 6.274, 5.732], [1.108, 8.76, 7.841], [2.435, 8.058, 9.969], [6.443, 4.4, 7.225], [5.823, 9.786, 6.275], [7.312, 9.922, 5.686], [7.137, 0.12, 10.121], [1.628, 7.661, 5.505], [5.385, 5.369, 11.747], [6.102, 2.796, 11.433], [0.986, 2.712, 8.333], [5.941, 8.342, 8.833], [6.418, 5.698, 6.232], [5.719, 9.681, 7.904], [2.318, 10.413, 11.207], [1.416, 8.023, 12.385], [4.353, 1.982, 7.911], [0.433, 1.247, 5.849], [5.031, 0.62, 5.802], [8.786, 10.09, 6.239], [9.731, -0.044, 11.976], [5.232, 8.287, 10.241], [3.839, 8.702, 12.24], [1.553, 7.498, 8.743], [9.752, 8.802, 5.976], [9.444, 0.815, 5.387], [1.853, 4.984, 5.41], [2.594, 4.175, 11.069], [0.042, 5.193, 9.955], [5.311, 8.262, 11.833], [0.21, 1.239, 11.759], [2.408, 2.684, 11.734], [6.946, 0.199, 11.742], [4.94, 2.744, 10.329], [0.121, 3.906, 8.98], [8.699, 10.322, 7.854], [7.571, 8.301, 9.078], [6.336, 5.439, 10.409], [5.896, 4.018, 12.507], [0.294, 6.629, 9.272], [1.536, 1.708, 9.477], [2.088, 3.343, 7.344], [1.163, 4.952, 11.121], [8.312, 9.754, 9.342], [4.297, 3.236, 8.944], [7.474, 3.114, 10.606], [5.955, 1.387, 12.173], [5.295, 6.881, 6.375], [4.304, 0.583, 20.677], [8.378, 0.186, 25.005], [8.049, 8.936, 23.191], [5.933, 5.387, 20.823], [0.392, 7.94, 14.146], [1.529, 7.074, 21.368], [10.818, 0.191, 24.954], [5.521, 8.942, 22.995], [1.091, 5.909, 14.432], [2.554, 5.559, 20.455], [1.687, 3.686, 23.48], [3.126, 3.685, 25.007], [5.568, 7.19, 24.953], [9.523, 5.436, 24.58], [9.636, 0.53, 20.612], [8.377, 3.686, 25.009], [2.8, 1.936, 23.192], [0.728, 2.029, 20.831], [7.822, 7.363, 19.485], [6.28, 0.626, 16.618], [8.079, 1.847, 20.881], [6.854, 0.223, 21.375], [3.127, 0.185, 25.006], [8.71, 6.693, 17.663], [9.558, 4.166, 15.442], [1.595, 0.162, 21.328], [8.05, 1.937, 23.193], [4.272, 5.435, 24.581], [4.273, 8.934, 24.58], [6.937, 3.687, 23.482], [9.43, 7.449, 20.861], [9.908, 5.4, 20.976], [10.625, 9.133, 20.732], [2.799, 8.936, 23.192], [4.36, 4.08, 20.304], [3.786, 8.852, 19.824], [10.066, 9.548, 13.233], [1.694, 3.765, 21.365], [9.22, 6.687, 13.859], [6.719, 3.463, 21.385], [4.295, 1.87, 18.336], [0.609, 5.349, 19.506], [5.177, 2.268, 20.101], [1.686, 0.186, 23.481], [9.523, 1.936, 24.582], [10.818, 3.691, 24.95], [10.772, 1.943, 22.996], [8.039, 5.423, 20.199], [8.378, 7.186, 25.006], [1.687, 7.186, 23.478], [9.523, 8.936, 24.581], [3.127, 7.184, 25.004], [10.771, 8.945, 22.995], [10.771, 5.445, 22.995], [5.446, 9.239, 20.912], [1.514, 1.696, 19.083], [9.309, 8.853, 18.794], [4.447, 7.347, 18.65], [2.8, 5.435, 23.192], [2.789, 0.078, 19.295], [6.937, 7.186, 23.48], [3.496, 10.089, 17.438], [6.936, 0.185, 23.48], [4.548, 7.531, 16.608], [8.05, 5.435, 23.194], [10.818, 7.191, 24.951], [6.071, 6.151, 18.869], [4.272, 1.935, 24.582], [5.522, 1.942, 22.998], [5.567, 3.69, 24.953], [5.568, 0.188, 24.952], [5.521, 5.445, 22.997], [4.297, 6.621, 20.742], [9.211, 0.929, 17.26], [6.316, 8.721, 19.191], [2.012, 8.414, 15.33], [4.489, 0.917, 16.515], [3.814, 8.115, 14.982], [10.045, 4.959, 13.875], [7.014, 2.038, 19.269], [7.26, 8.579, 15.367], [10.028, 8.567, 16.013], [6.699, 7.363, 21.357], [1.762, 3.978, 17.049], [4.416, 9.877, 14.93], [2.976, 6.071, 18.565], [1.254, 9.24, 19.121], [9.561, 3.242, 20.81], [7.101, 4.195, 17.007], [10.346, 7.678, 17.659]]}, "run_times": ["melt and quench of 2 cells with the learned potential PET-MAD, 64 runs (162 atoms): 2,031 to 5,428 s each on 4 vCPUs (AMD EPYC, Intel Xeon).", "r²SCAN relaxation, 127 runs (162 atoms): 138 to 1,164 s each on 16 vCPUs (AMD EPYC, Intel Xeon).", "HSE06 single point, 4 runs (162 atoms): 661 to 1,314 s each on 16 vCPUs (AMD EPYC, Intel Xeon)."]}